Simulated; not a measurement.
{"formula": "Ba2HfS4", "space_group": "I4/mmm", "property": "vacancy", "of": {"defect": "Ba vacancy", "charge": 0}, "method": {"name": "r²SCAN+rVV10 supercell, relaxed in a fixed cell", "program": "dft", "known_error": "In 25 pure metals the vacancy's energy was 0.3 eV from the measured one on average and up to 1.1 eV off, and five vacancies other than O's in compounds with a gap were 0.2 to 1.1 eV too low; no alloy or metallic compound was checked, and of magnetic compounds only two oxides, whose O vacancies were 0.3 and 0.9 eV too high."}, "notes": ["It is in a supercell of 63 atoms that repeats every 13.1 Å.", "In the compound the chemical potential of Ba is at most its element's, and wherever it is lower, the vacancy costs less by as much.", "Only the neutral defect was calculated, though in a crystal with a gap a charged one may cost less.", "The values leave out spin–orbit coupling.", "The remaining notes are on the crystal's structure and ground state.", "The gap in r²SCAN+rVV10 is typically 20 to 30% too narrow, by our tests."], "caution": "Some of these results are doubtful; see the notes after them.", "values": {"formation_energy_with_its_atom_put_in_its_element_eV": 7.13, "element_as": "bcc Ba (space group Im-3m)", "change_of_net_moment_muB": 0.0}, "structure": {"cell": {"a": 4.924, "c": 15.735}, "sites": [["Ba", "4e", 0, 0, 0.3579], ["Hf", "2a", 0, 0, 0], ["S", "4c", 0, 0.5, 0], ["S", "4e", 0, 0, 0.1626]], "relaxed_in": "r²SCAN+rVV10", "starting_structure": "a calculated one from the Materials Project"}, "ground_state": {"method": "r²SCAN+rVV10", "program": "dft", "energy_above_hull_meV_per_atom": 1, "magnetic_order": "none"}, "notes_on_the_results": {"notes": ["With no atom moved, it would take 8.40 eV in a run without spin, and perhaps far less with spin.", "Relaxing moves the nearest atoms: 9 S by between 0.99 Å inwards and 0.31 Å outwards. That counts only the distance from the site, and the whole move is up to 2.51 Å. The distances that shorten by 0.4 Å or more, to under 3.6 Å, are 1 Ba–S from 3.50 to 3.02 Å and 1 S–S from 4.44 to 2.09 Å.", "The crystal's gap in r²SCAN+rVV10 is 1.14 eV, and the vacancy leaves 2.0 electrons in it, about 0.5 eV above the valence band. Further filled levels lie up to about 0.2 eV above the valence band.", "One S lies 7.5 Å away, about as far as the supercell reaches, yet its bond to one Hf, which is 5.6 Å from the defect, goes from 2.56 to 2.35 Å. So the distortion may be that of the defect and its copies together, and a lone one's may differ. A learned potential (PET-OMat) gave DFT its first guess. It also pushed the atoms around this vacancy to look for other minima, and the lowest that it reached in that way led DFT to the form that counts. Such a search can miss a still lower one. Three further starting structures for DFT had a new bond between two of the vacancy's anions. Those gave no clearly lower form. Also relaxed: the same site from a starting structure with bonded anions, 0.16 eV higher (its largest move is S's 1.43 Å and its shortest new contact is S–S at 2.10 Å); the same site from its first guess, 0.68 eV higher (its largest move is S's 0.32 Å); the same site from a starting structure with bonded anions, 1.12 eV higher (its largest move is S's 1.00 Å and its shortest new contact is S–S at 2.12 Å)."]}, "run_times": {"this_property": ["The learned potential PET-OMat, relaxations of a supercell with a vacancy (62 atoms, 1 defect position): 32 s on 16 vCPUs (AMD EPYC).", "r²SCAN+rVV10 relaxation in a fixed cell, 7 runs (4 k-points): from 23 s (62 atoms, 4 steps) to 49 s (62 atoms, 12 steps) on 16 vCPUs (AMD EPYC), summing to 4.3 min.", "r²SCAN+rVV10 single point, 14 runs (62 atoms): from 22 s (2×2×2 k-mesh) to 56 s (4 k-points, spin-polarised) on 16 vCPUs (AMD EPYC), summing to 7.8 min.", "r²SCAN+rVV10 single point (62 atoms, 4 k-points): 37 s on 4 vCPUs (AMD EPYC).", "r²SCAN+rVV10 single point, 2 runs (7 atoms): 5 s (72 k-points) and 5 s (36 k-points) on 4 vCPUs.", "Together these used 3.4 vCPU-hours.", "Its runs, timed or not, include those on the perfect crystal, but not any shared ones behind its element's energy."]}}